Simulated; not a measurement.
{"series": "Ions by the loss of Et from ZnEt2L (L neutral), in the gas", "what_changes": "the ligand L", "about": "These values are gathered from the members' own records, and the series may have further members that aren't given here. A pair of members is compared in the methods that have both. The methods disagree on it if two put it in opposite orders, each by more than any stated margin, and it's otherwise too close to tell if one is within that margin. Signs are counted likewise. A percentage is null where the mean size is within the margin. Agreement between methods doesn't show that they're right.", "quantities": [{"quantity": "the threshold at 0 K of dissociative attachment, with the electron on what is lost, in eV"}, {"quantity": "the threshold at 0 K of dissociative ionisation, in eV", "methods_and_checks": ["A threshold is the least energy that an electron has to bring for the parts at rest, with no barrier or resonance calculated, and a negative one means that the step gives out energy. Single points in PySCF, in a triple-zeta basis with diffuse functions (quadruple zeta for CCSD(T)), on ωB97X-D3(BJ) structures, with a shared spin–orbit shift and, unless the value is vertical, zero-point energy. A member may never have been made. Each ion has the lowest form that any start reached. Other isomers weren't searched for, and may lie lower. The check that follows covers only the members that are marked as within it. On 16 measured thresholds of dissociative ionisation (of halomethanes, three hydrides and three carbonyls), ωB97M-V is off by a mean of 0.25 eV (2.1%), which passes the limit of 3% that was set beforehand, as do its trends."], "members": [{"member": "e⁻ + ZnEt2(PMe3) → ZnEt(PMe3)⁺ + C2H5 + 2 e⁻ (L = PMe3, trimethylphosphine)", "ωB97M-V": 7.27, "PBE0-D3(BJ)": 7.08, "r²SCAN-D4": 7.01, "B2GP-PLYP-D3(BJ)": 7.14}, {"member": "e⁻ + ZnEt2(AsH3) → ZnEt(AsH3)⁺ + C2H5 + 2 e⁻ (L = AsH3, arsine)", "ωB97M-V": 8.26, "PBE0-D3(BJ)": 8.11, "r²SCAN-D4": 8.07, "B2GP-PLYP-D3(BJ)": 8.13, "CCSD(T)": 8.33}, {"member": "e⁻ + ZnEt2(NH3) → ZnEt(NH3)⁺ + C2H5 + 2 e⁻ (L = NH3, ammine)", "ωB97M-V": 7.82, "PBE0-D3(BJ)": 7.68, "r²SCAN-D4": 7.63, "B2GP-PLYP-D3(BJ)": 7.7, "CCSD(T)": 7.88}, {"member": "e⁻ + ZnEt2(NHMe2) → ZnEt(NHMe2)⁺ + C2H5 + 2 e⁻ (L = NHMe2, dimethylamine)", "ωB97M-V": 7.62, "PBE0-D3(BJ)": 7.48, "r²SCAN-D4": 7.42, "B2GP-PLYP-D3(BJ)": 7.49}, {"member": "e⁻ + ZnEt2(NMe3) → ZnEt(NMe3)⁺ + C2H5 + 2 e⁻ (L = NMe3, trimethylamine)", "ωB97M-V": 7.55, "PBE0-D3(BJ)": 7.4, "r²SCAN-D4": 7.34, "B2GP-PLYP-D3(BJ)": 7.4}, {"member": "e⁻ + ZnEt2(py) → ZnEt(py)⁺ + C2H5 + 2 e⁻ (L = py, pyridine)", "ωB97M-V": 7.42, "PBE0-D3(BJ)": 7.27, "r²SCAN-D4": 7.21, "B2GP-PLYP-D3(BJ)": 7.29}, {"member": "e⁻ + ZnEt2(NCMe) → ZnEt(NCMe)⁺ + C2H5 + 2 e⁻ (L = NCMe, acetonitrile)", "ωB97M-V": 7.62, "PBE0-D3(BJ)": 7.48, "r²SCAN-D4": 7.41, "B2GP-PLYP-D3(BJ)": 7.54}, {"member": "e⁻ + ZnEt2(OH2) → ZnEt(OH2)⁺ + C2H5 + 2 e⁻ (L = OH2, aqua)", "ωB97M-V": 8.35, "PBE0-D3(BJ)": 8.23, "r²SCAN-D4": 8.19, "B2GP-PLYP-D3(BJ)": 8.25, "CCSD(T)": 8.42}, {"member": "e⁻ + ZnEt2(OMe2) → ZnEt(OMe2)⁺ + C2H5 + 2 e⁻ (L = OMe2, dimethyl ether)", "ωB97M-V": 8.03, "PBE0-D3(BJ)": 7.91, "r²SCAN-D4": 7.84, "B2GP-PLYP-D3(BJ)": 7.9}, {"member": "e⁻ + ZnEt2(thf) → ZnEt(thf)⁺ + C2H5 + 2 e⁻ (L = thf, tetrahydrofuran)", "ωB97M-V": 7.78, "PBE0-D3(BJ)": 7.64, "r²SCAN-D4": 7.57, "B2GP-PLYP-D3(BJ)": 7.63}, {"member": "e⁻ + ZnEt2(SMe2) → ZnEt(SMe2)⁺ + C2H5 + 2 e⁻ (L = SMe2, dimethyl sulfide)", "ωB97M-V": 7.84, "PBE0-D3(BJ)": 7.67, "r²SCAN-D4": 7.6, "B2GP-PLYP-D3(BJ)": 7.73}], "agreement": {"margin": 0.05, "all methods": {"on_each_member's_sign": {"agree": 11, "disagree": 0}, "on_each_pair's_order": {"agree": 51, "disagree": 0, "too_close_to_tell": 4}}, "PBE0-D3(BJ) against ωB97M-V": {"on_each_member's_sign": {"agree": 11, "disagree": 0}, "on_each_pair's_order": {"agree": 51, "disagree": 0, "too_close_to_tell": 4}, "mean_difference": -0.146, "mean_absolute_difference_in_changes_between_members_as_percent_of_their_mean_size": 5.6}, "r²SCAN-D4 against ωB97M-V": {"on_each_member's_sign": {"agree": 11, "disagree": 0}, "on_each_pair's_order": {"agree": 51, "disagree": 0, "too_close_to_tell": 4}, "mean_difference": -0.206, "mean_absolute_difference_as_percent_of_the_mean_size": 2.7, "mean_absolute_difference_in_changes_between_members_as_percent_of_their_mean_size": 7.5}, "B2GP-PLYP-D3(BJ) against ωB97M-V": {"on_each_member's_sign": {"agree": 11, "disagree": 0}, "on_each_pair's_order": {"agree": 52, "disagree": 0, "too_close_to_tell": 3}, "mean_difference": -0.124, "mean_absolute_difference_as_percent_of_the_mean_size": 1.6, "mean_absolute_difference_in_changes_between_members_as_percent_of_their_mean_size": 5.8}, "CCSD(T) against ωB97M-V": {"on_each_member's_sign": {"agree": 3, "disagree": 0}, "on_each_pair's_order": {"agree": 3, "disagree": 0}, "mean_difference": 0.0667, "mean_absolute_difference_as_percent_of_the_mean_size": 0.8}}}, {"quantity": "the threshold at 0 K of dissociative attachment, with the electron on what remains, in eV"}]}